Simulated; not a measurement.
{"fragment": "NiCl2", "formula": "NiCl2", "covered_by": "Ni*, 24 in the cell, or 22.9 a nm²", "face": "δ-Ni₂Si(100)", "about": "Part of a network of reactions for the thermal atomic layer deposition of Ni2Si on itself. The slab was cut from the crystal at rev-vdW-DF2's lattice (a = 5.016, b = 3.715, c = 7.040 Å), and is 6.9 Å thick, with its lowest 44% of atoms held and Ni outermost. In rev-vdW-DF2 it had the lowest surface energy, by only 1 to 3%, of 57 endings of 9 low-index faces that aren't polar, each in its smallest cell, at chemical potentials midway between those of the film's equilibria with its two neighbouring solids. In rev-vdW-DF2's tests of this slab with Cl, CO and an adatom, a finer k-mesh than the energies' moved an energy of adsorption by up to 0.007 eV (0.5%), a wider cell (where the site was the same) by 0.009 eV (0.7%), and more held layers by 0.07 eV (5.0%), where the percentages are of those energies' mean size. The film is taken to be this form of the crystal, though it may grow in another, or be amorphous.", "method": "Plane-wave PAW DFT in our DFT code. rev-vdW-DF2 made the structures and vibrations, from starts that learned potentials proposed, and r²SCAN+rVV10, optB88-vdW and RPBE are single points on those structures. optB88-vdW is close kin to rev-vdW-DF2, so their agreement shows little. RPBE has no dispersion, so it binds large fragments too weakly, to the slab and to each other. A star marks what is adsorbed. Energies are electronic, with no zero-point energy unless they say so. PET-MAD ran with D3 dispersion. The slab is Ni48Si24, with its lowest 32 atoms held, in a cell of 1.05 nm² by 25 Å, with a dipole correction. Its k-mesh is 2×2 shifted for structures and 3×3 for energies, which are extrapolated from a Gaussian smearing of 0.2 eV. Each energy had a search for lower electronic states. rev-vdW-DF2's also tested for a magnet, and the other methods have spin only where it found one. In a bond or a structure the slab's atoms are marked (s) and the layer's (l), and z is from the slab's highest atom under the layer alone. Atoms count as bonded within 1.22 times the sum of their covalent radii plus 0.1 Å, and hollows of different stacking aren't told apart. Wavenumbers are with the slab held still, so by the reduced mass the stretch of a bond to one of its atoms is too low, by up to about half where that atom is much the lighter. The layer is held still too, so the stretch of a heavy atom's bond to one of its light atoms can be several times too low. The layer serves as the surface. Its atoms stay near their places in the lowest arrangement found in which all touch the slab, and none of the slab's moves by over about 1.8 Å. Each energy is taken against that layer alone. Whatever the equation names is added to the whole layer. Whether such a layer would form, or last at a process's temperature, isn't tested here.", "the_layer_alone_in_rev-vdW-DF2": {"copies_by_their_bonds": {"Ni to 1 Ni": 8, "Ni to 3 Ni and 2 Si": 4, "Ni to 3 Ni": 4, "Ni to 1 Ni and 1 Si": 4, "Ni to 4 Ni and 1 Si": 4}, "contacts_of_bonding_length_between_copies": {"Ni–Ni": 72}}, "known_errors": ["Against 9 binding energies of H, O and small molecules on Ru, Rh and Ir, derived from measurements, the mean absolute error was 0.33 eV (29% of the mean size) in rev-vdW-DF2, 0.49 (43%) in r²SCAN+rVV10, 0.33 (29%) in optB88-vdW and 0.29 (25%) in RPBE. In rev-vdW-DF2, all of them were too strong. RPBE's error is mostly that of NH₃ and two alkanes, which it binds too weakly or not at all. In rev-vdW-DF2, 7 differences between them of over 0.2 eV (0.61 on average) were 25% off, and 100% had the right sign. So rev-vdW-DF2 missed our pass mark (0.2 eV and 25%, with differences under 50% off and 85% right in sign). Trends between faces are barely tested. No measured case had a halogen, a precursor or a large ligand, or was on Mo or a compound.", "In all 26 whole reactions that were checked against tabulated enthalpies (of metal halides, carbonyls and RuO₄), all four methods put the way from the gaseous precursor to the film too far uphill, by a mean 1.6 to 1.9 eV a molecule (47% to 57% of the mean size). Their spread doesn't show this error, and how it's shared among the steps is unknown.", "That check is of clean faces. Among spectators only two values were checked, water's binding among O on Ru and CO's barrier to burning among O on Rh (with 0.44 of a layer, against the measured 0.5), and the mean absolute error was 0.18 eV (20% of the mean size) in rev-vdW-DF2, 0.33 (37%) in r²SCAN+rVV10, 0.18 (21%) in optB88-vdW and 0.27 (30%) in RPBE. These are too few for a pass.", "A lower arrangement may exist. A fragment that is no step's reactant has seldom had such a start.", "Of 161 random states and tops on covered faces, a search twice as long from another seed found one lower by over 0.1 eV for 29 (18%), by 1.12 eV at most, and only a higher one for 25. It found one for 1 of the 2 that had none.", "In 14 random cases with no spin in the narrower cells, VASP's r²SCAN+rVV10 gave the saddles' heights over their two ends within 0.008 eV of this program's on average (1.0% of their mean size), and 0.04 eV at worst."], "search": "The learned potential PET-MAD relaxed 112 starts, and then 64 changes to the lowest. The starts brought the free molecule down onto the layer, and as that could bond its centre to the surface, 48 more were docked. Another learned potential relaxed the lowest again, with more starts. DFT relaxed 6 of the proposed structures. The given state is from one that was taken from the path of a step.", "reaction": "NiCl2(g) → NiCl2*", "its_energy_eV": {"covered": {"rev-vdW-DF2": -4.22, "r²SCAN+rVV10": -4.39, "optB88-vdW": -4.15, "RPBE": -2.91, "range": "1.48 eV, 38% of their mean size (0.24 eV without RPBE)", "signs": "agree"}, "clean": {"rev-vdW-DF2": -3.88, "r²SCAN+rVV10": -3.69, "optB88-vdW": -3.79, "RPBE": -2.74}}, "rise_from_the_clean_face_eV": {"rev-vdW-DF2": -0.34, "r²SCAN+rVV10": -0.7, "optB88-vdW": -0.36, "RPBE": -0.17, "range": "0.53 eV, 135% of their mean size (0.36 eV without RPBE)", "signs": "agree"}, "in_rev-vdW-DF2": {"bonded": "Ni to 6 Ni; Cl to 2 Ni (×2)", "bonded_on_the_clean_face": "Ni to 2 Ni and 2 Si; Cl to 1 Ni; Cl to 2 Ni", "bonds_to_the_slab_Å": {"Ni1–Ni(l)": [2.38, 2.39, 2.4, 2.52, 2.52, 2.76], "Cl2–Ni(l)": [2.21, 2.3], "Cl3–Ni(l)": [2.21, 2.27]}, "own_bonds_Å": {"Ni1–Cl2": 2.58}, "bader_charge_e": -0.72, "bader_charges_e": {"Ni1": 0.22, "Cl2": -0.47, "Cl3": -0.47}, "work_function_eV": {"the_layer_alone": 4.95, "with_it": 5.2}, "moment_of_the_cell_μB": {"the_layer_alone": 10.81, "with_it": 11.65}, "wavenumbers_cm-1": "36 80 105 115 125 171 176 243 249", "structure_Å": "Ni1 0.00 0.00 2.88; Cl2 0.13 -2.34 3.97; Cl3 -2.44 0.02 3.98; Ni(l) 0.17 0.19 0.49; Ni(l) 2.26 -0.29 1.81; Ni(l) -0.42 2.25 1.82; Ni(l) -1.46 -1.53 1.11; Ni(l) -2.07 0.68 1.91; Ni(l) 0.78 -2.02 1.89; Ni(l) -0.91 -3.66 2.41; Ni(l) -3.62 -1.11 2.41"}, "doubts": ["Some of these results are doubtful; see the notes after them."], "notes_on_the_results": {"doubts": ["NiCl2* has a moment in r²SCAN+rVV10 that differs from rev-vdW-DF2's by over 2 μB, so that energy may include the slab's own magnetism.", "In rev-vdW-DF2 2 of 6 starts of NiCl2* didn't stay as they were. The lowest of those became NiCl* + Cl*, 0.08 eV below the given state, which may be short-lived.", "On PET-MAD 30 of 112 starts of NiCl2* broke up, so it may split as it lands. Its state is only the lowest that stayed whole.", "The layer alone has a moment in r²SCAN+rVV10 that differs from rev-vdW-DF2's by over 2 μB, so that energy may include the slab's own magnetism."]}, "run_times": ["a search for a fragment's layers with the learned potential PET-MAD (97 atoms): 2,556 s on 16 vCPUs (AMD EPYC).", "anneals by molecular dynamics, and relaxations with a learned potential, and not DFT (96 atoms): 114 s on one shared H100.", "relaxations with a learned potential, and not DFT, 2 runs (96 to 99 atoms): 1 to 9 s each on one shared H100.", "rev-vdW-DF2 relaxation of a slab in our DFT code, 10 runs (96 to 99 atoms): 180 to 539 s each on 16 vCPUs (AMD EPYC, Intel Xeon).", "rev-vdW-DF2 single point on a slab in our DFT code, with a search for lower electronic states, 5 runs (96 to 99 atoms): 200 to 910 s each on 16 vCPUs (AMD EPYC, Intel Xeon).", "a search for a fragment's poses with the learned potential PET-MAD (99 atoms): 847 s on 16 vCPUs (Intel Xeon).", "r²SCAN+rVV10 single point on a slab in our DFT code, with a search for lower electronic states, 2 runs (96 to 99 atoms): 1,243 to 4,191 s each on 16 vCPUs (Intel Xeon).", "optB88-vdW single point on a slab in our DFT code, with a search for lower electronic states, 2 runs (96 to 99 atoms): 258 to 943 s each on 16 vCPUs (AMD EPYC, Intel Xeon).", "RPBE single point on a slab in our DFT code, with a search for lower electronic states, 2 runs (96 to 99 atoms): 274 to 283 s each on 16 vCPUs (AMD EPYC).", "rev-vdW-DF2 force constants of an adsorbate by finite differences in our DFT code (99 atoms): 532 s on 16 vCPUs (AMD EPYC)."]}